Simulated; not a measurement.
{"formula": "Ca3Ir2Cu2Si4", "space_group": "Immm", "property": "optical response and colour of a metal", "method": {"name": "r²SCAN", "program": "dft", "known_error": "In our tests on 21 metals, its reflectance near 633 nm missed the measured one by 4 percentage points in the median, but by 19 to 28 in copper, TiN and AuAl₂, and in an earlier test by 38 in VN."}, "notes": ["The spectrum is that of independent particles, without local fields or spin–orbit coupling. The free electrons' damping isn't calculated, but taken as 0.1 eV. The transitions between bands are smeared by 0.1 eV, and their lifetimes, which would smooth peaks and dips, are left out.", "A reflectance is a flat surface's at normal incidence, and the colour is that of its mirror reflection in daylight. They and ε are means over polarisations. The film is free-standing and has that mean ε, and the sunlight is AM1.5G. The sphere is far smaller than the wavelength, and a value for a range is a mean over photon energy.", "The lowest plasmon is taken as the first energy at which ε₁ rises through zero with an ε₂ under 2, or under 5 if that zero is sharp. The strongest peak of energy loss can lie far higher. Over 8 eV ε₁ often grazes zero, so the plasmon can be many eV wide, and another zero could have counted. Its energy hasn't been tested against measurement."], "structure": {"cell": {"a": 4.096, "b": 4.124, "c": 23.751}, "sites": [["Ca", "2a", 0, 0, 0], ["Ca", "4j", 0.5, 0, 0.1457], ["Ir", "4i", 0, 0, 0.2493], ["Cu", "4j", 0.5, 0, 0.4024], ["Si", "4i", 0, 0, 0.4506], ["Si", "4j", 0.5, 0, 0.3025]], "relaxed_in": "r²SCAN", "starting_structure": "a guess, made by putting other elements into another crystal's structure, and relaxing or resizing it with learned potentials"}, "values": {"unscreened_plasma_energy_of_free_electrons_eV": 3.42, "least_unscreened_plasma_energy_over_polarisations_eV": 1.87, "polarisation_of_plasmon_and_onset": "along b", "lowest_plasmon_eV": 16.6, "interband_onset_eV": null, "reflectance_percent": {"450 nm": 44, "550 nm": 52, "633 nm": 54, "650 nm": 54}, "permittivity_at_633_nm": {"ε1": 0.87, "ε2": 14}, "interband_ε2": {"0.5 eV": 23, "0.75 eV": 24, "1 eV": 26, "1.25 eV": 32, "1.5 eV": 22, "2 eV": 14, "3 eV": 8.2, "5 eV": 7.8}, "colour_CIELAB": {"L*": 77, "a*": -1, "b*": 8, "C*": 8}, "sunlight_absorbed_by_an_opaque_piece_percent": 47, "daylight_through_a_10_nm_film_percent": 33, "width_of_hyperbolic_range_eV": 0.04, "absorption_of_a_small_sphere_in_water_um2_per_um3": {"400 to 700 nm": 22, "700 to 1350 nm": 5.9}, "mean_interband_ε2_from_800_to_2500_nm": 26}, "ground_state": {"method": "r²SCAN", "program": "dft", "energy_above_hull_meV_per_atom": 0, "magnetic_order": "none"}, "notes_on_the_results": {"notes": ["The free electrons' plasma energy is 3.42 eV (3.9 along a, 4.0 along b and 1.9 along c). The plasmon is given for light polarised along b, where the crystal conducts best. That polarisation's ε₁ first rises through zero at 1.08 eV, but with an ε₂ of 7.5 that is too damped to count as a plasmon. The lowest zero that is sharp, or has little loss, is the plasmon at 16.60 eV.", "Up to 8 eV, the mean ε₂ of the transitions between bands has a local peak of 32 at 1.2 eV. For light polarised along b, the ε₂ of the transitions between bands is already over 1 at 0.3 eV, the lowest energy that is looked at, so no onset is given. A clear window, in which it stays under 1 just above the plasmon, is looked for only where the plasmon lies under 5 eV.", "At 633 nm, by axis, ε is 2.4 + 20i along a, 10 + 12i along b and −9.9 + 9.2i along c. Depending on the polarisation, it reflects 52% along a, 40% along b and 69% along c, a contrast of 29 points.", "The absorption of a small sphere of it in water has no strong, clear peak between 0.5 and 5 eV, but rises to 53 μm² per μm³ by 5 eV. The sphere's plasmon needs ε₁ near −3.5 and a small ε₂.", "From 1.24 eV to 3.18 eV, ε₁ is negative for one polarisation and positive for another, and that is the widest of several such stretches. But to count as hyperbolic it has to be larger in size than ε₂ in both, and no such range is 0.05 eV wide. Within that stretch it comes nearest at 1.76 eV, where ε is 4.1 + 21i along a, 9.1 + 9.1i along b and −18 + 12i along c."]}, "run_times": {"this_property": ["r²SCAN single point with independent-particle optics (11 atoms, 288 k-points, 84 empty bands): 29 min on 4 vCPUs (AMD EPYC)."]}}